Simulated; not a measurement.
{"material": "amorphous N₅₂Si₄₈ at 2.686 g/cm³", "nominal_atomic_percent": {"N": 52.0, "Si": 48.0}, "how_its_cells_were_made": "Learned potentials (NEPs) cooled 6 melts of about 100 atoms (starting temperature 4100 to 4500 K) at 7.2 to 470 K/ps, at the stated density. Of several coolings of each, the amorphous one of lowest energy was annealed by the learned potential PET-MAD. The amorphous ones were 5 from NEP89 and 1 from the NEP fitted to PBEsol. VASP, in r²SCAN+rVV10 without spin, then relaxed each glass's atoms at 0 K. Springs hindered gas molecules from forming while it was hot. The density is an input. So fast a quench leaves far more dangling bonds than a real film has, and the composition may really crystallise or unmix.", "cell": "Number 2 of 5. One cell's values scatter about the glass's.", "atoms_in_the_cell": {"N": 52, "Si": 48}, "structure": {"method": "A learned potential's quench, last relaxed in r²SCAN+rVV10 by our DFT code.", "cubic_cell_side_angstrom": 10.868, "positions_angstrom": {"N": [[0.29, 4.18, 8.33], [6.69, 9.25, 0.6], [4.0, 1.92, 6.31], [8.38, 0.15, 6.01], [4.8, 4.02, 2.11], [10.69, 10.41, 4.41], [0.68, 5.83, 1.98], [4.64, 5.04, 10.48], [8.58, 0.39, 0.31], [6.69, 1.77, 7.51], [4.31, 6.85, 5.34], [7.21, 4.11, 0.52], [6.83, 6.71, 10.31], [7.33, 3.97, 3.36], [2.33, 10.14, 1.42], [2.68, 9.25, 9.79], [0.14, 6.95, 8.6], [3.79, 6.53, 8.27], [9.66, 2.95, 10.27], [9.01, 1.55, 3.54], [8.67, 3.73, 7.39], [6.0, 0.9, 4.8], [8.83, 8.14, 4.81], [3.18, 3.86, 8.18], [9.3, 5.56, 10.12], [7.82, 7.44, 7.77], [0.52, 0.47, 10.53], [8.93, 6.95, 2.18], [2.45, 0.94, 8.48], [0.11, 8.53, 2.95], [6.66, 1.68, 2.06], [10.3, 3.76, 4.49], [6.1, 4.5, 8.62], [1.66, 3.08, 6.24], [7.49, 10.17, 8.63], [6.3, 7.86, 3.28], [1.77, 5.89, 6.58], [6.15, 3.68, 5.95], [1.71, 1.44, 4.47], [4.87, 10.32, 2.7], [9.74, 6.03, 6.25], [0.5, 8.09, 0.29], [9.59, 3.87, 1.94], [2.88, 8.54, 7.15], [9.05, 8.5, 10.0], [7.43, 10.21, 3.26], [6.36, 9.01, 5.98], [7.13, 6.37, 5.07], [0.51, 9.67, 8.37], [5.34, 8.63, 8.96], [0.41, 8.23, 6.01], [9.46, 1.33, 8.46]], "Si": [[0.09, 5.47, 9.53], [0.41, 2.38, 5.23], [8.03, 0.65, 7.7], [10.41, 10.21, 2.57], [3.29, 9.61, 2.76], [8.37, 7.11, 6.16], [3.91, 5.23, 1.12], [5.44, 1.04, 3.13], [3.05, 2.19, 7.7], [1.61, 10.66, 9.29], [7.12, 4.61, 4.92], [8.33, 7.0, 9.52], [9.6, 0.8, 5.02], [6.67, 8.83, 7.8], [1.74, 2.82, 1.77], [1.59, 5.02, 0.63], [3.93, 7.55, 1.44], [6.33, 5.06, 10.26], [5.71, 1.97, 6.07], [3.66, 8.31, 8.66], [2.96, 2.52, 5.08], [1.67, 10.59, 4.75], [7.04, 10.39, 5.02], [7.99, 7.35, 3.47], [9.78, 3.07, 8.54], [6.93, 3.51, 7.51], [10.73, 8.42, 9.52], [3.25, 6.9, 6.61], [8.25, 0.54, 2.25], [5.73, 7.57, 4.96], [0.3, 6.75, 6.86], [4.35, 5.0, 8.78], [3.8, 2.85, 2.92], [0.21, 4.32, 2.65], [9.2, 4.48, 5.89], [6.45, 3.42, 1.94], [10.43, 8.64, 4.59], [8.9, 3.24, 3.37], [9.79, 1.19, 10.22], [6.27, 9.33, 2.33], [10.55, 7.31, 1.8], [5.74, 8.05, 10.62], [2.17, 8.67, 0.44], [7.95, 9.85, 10.36], [1.11, 0.51, 1.31], [1.41, 9.38, 6.85], [8.93, 4.19, 0.35], [1.72, 4.39, 7.37]]}}, "density": {"method": "It's an input.", "g_per_cm3": 2.69}, "pressure": {"method": "The static pressure at that density, in r²SCAN+rVV10 by our DFT code.", "known_error": "It was within 1.5 GPa of VASP's in 19 films. It depends on the quench, and isn't a prediction of a deposited film's stress.", "gpa": -4.7}, "thermal_conductivity": {"method": "Calculated by the harmonic theory of Allen and Feldman, in r²SCAN+rVV10 without spin, by our plane-wave PAW DFT code. That relaxed the cell's atoms again at its volume, to 0.003 eV/Å, and found its force constants by perturbation theory, at 500 eV and the k-point (¼, ¼, ¼). They were interpolated to 4×4×4 wavevectors, with the long-ranged forces of the Born charges. A mode's diffusivity sums its couplings to the others by the heat flux, and we gave that sum's delta function a Gaussian's standard deviation of 1.7 meV, which is four spacings of the lower half of the modes. The modes have Bose–Einstein statistics, and the structure is frozen at every temperature. Anharmonicity, the long free paths of sound waves, any electrons' heat and a film's interfaces are left out.", "known_error": "It failed its check, and can read far too low. For 17 films of silicon nitride, silicon and carbon at room temperature, it gave a median 0.7 of the measured value, and 0.4 to 1.0 for eight in ten. It told them apart no better than one constant does. Hydrogenated silicon came out at a third of the measured value, and a bulk diamond-like carbon at under a tenth. Three carbon films read 0.8 to 1.5 at room temperature, and 0.4 to 0.9 at 100 K.", "cautions": ["Some of these results are doubtful; see the notes after them."], "at_300_k_w_per_m_k": 1.18, "along_x_y_and_z_at_300_k_w_per_m_k": [1.19, 1.19, 1.16], "by_temperature_w_per_m_k": {"100 K": 0.472, "150 K": 0.736, "200 K": 0.931, "250 K": 1.07, "300 K": 1.18, "400 K": 1.32, "500 K": 1.4, "600 K": 1.45}, "notes_on_the_results": {"cautions": ["In this cell, halving or doubling the Gaussian changes the value at 100 K by 20%."]}}, "dielectric_response": {"method": "Perturbation theory in r²SCAN+rVV10 by our DFT code, on a shifted 2×2×2 mesh, with the ions' part from the harmonic modes at Γ. One soft mode can dominate that part in a cell.", "known_error": "These weren't checked against measurements, and defect levels in a quenched cell's gap can inflate them. In 16 cells the electronic constant was a median 7% above that of a method in VASP, and the static one 11%.", "electronic_dielectric_constant": 5.01, "static_dielectric_constant": 9.37, "mean_born_charges_e": {"N": -2.62, "Si": 2.84}}, "notes_on_the_results": {"remarks": ["One melt gave no relaxation. The relaxation stalled."]}, "run_times": ["r²SCAN+rVV10 relaxation, perturbation theory with a field and Allen–Feldman sums in our DFT code (100 atoms): 764 s on 16 vCPUs (AMD EPYC)."]}